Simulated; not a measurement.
{"material": "amorphous Hf₄₁Al₃₄Si₂₅ oxide", "family": "amorphous high-κ oxides", "design": {"base": "Hf", "second": "Al", "second_percent": 34, "third": "Si", "third_percent": 25, "fourth": null, "fourth_percent": 0, "nitrogen": 0}, "nominal_atomic_percent": {"Al": 12.01, "Hf": 14.49, "O": 64.66, "Si": 8.83}, "method": "The learned potential PET-MAD-S 1.6 cooled 6 melts of about 100 atoms (starting temperature 4000 to 4500 K) at 88 to 99 K/ps, with its pressure corrected to DFT's, to 45% of their starting temperature, and then to 300 K in a few ps. r²SCAN+rVV10 then relaxed each glass's atoms and volume at 0 K. Springs kept the hot anions from pairing. So fast a quench leaves more disorder than a real glass has, and the composition may really crystallise or unmix. VASP then calculated the cells in r²SCAN+rVV10 at one k-point, without spin. A cell counts as relaxed if no force is over 0.15 eV/Å. A learned potential proposes how the ions follow a strain or a field, and directions in which it slides are pinned. That can leave one cell's modulus a fifth too high. The moduli are Voigt's averages, an upper bound. Neighbours are counted within 1.32 times the cation's usual distance to its three nearest anions, and their means are over the cations. The mean bond length averages each kind of bond's median. The formation energy is from the elements' crystals and molecules, whose runs had their own cutoff and k-meshes, with no correction. The electrons' responses are plain r²SCAN's. The spectrum is of independent electrons on a finer mesh, with the empty bands raised by HSE06's shift. Tauc's line is fitted where α is 30,000 to 200,000 per cm, and no gap is given where it ends well below the cells' lowest transitions. The index is at 633 nm, from ε∞ in a finite field, with that spectrum's dispersion.", "check_against_measurements": {"summary": "Against measurements on dense films and bulk glasses of oxides and oxynitrides, this method's mean error, and its root-mean-square error in a change, were: density 1% low and 5% (45 cases); Young's modulus 18% low and 21% (29 cases); index 1% high and 3% (34 cases); dielectric constant κ 3% low and 37% (76 cases); Tauc gap 13% low and 23% (31 cases, and 1 with no value). Over amorphous materials of all sorts, they were 1% high and 2% for 50 bond lengths, and 1% high and 13% for 53 coordination numbers. No formation energy or thermal conductivity was compared.", "properties": {"density": {"bar": "met", "least_change_taken_as_resolved": "12%"}, "Young's modulus": {"bar": "missed, with an error in a change of 21% (23% among films), against a bar of 11% and 64% for predicting no change", "least_change_taken_as_resolved": "26%"}, "refractive index": {"bar": "missed, with an error in a change of 4.1% among films, against a bar of 3.5% and 19% for predicting no change", "least_change_taken_as_resolved": "7%"}, "dielectric constant κ": {"bar": "missed, with an error in a change of 37% (45% among films), against a bar of 15% and 90% for predicting no change", "least_change_taken_as_resolved": "57%"}, "Tauc gap": {"bar": "missed, with an error in a change of 23%, against a bar of 9% and 39% for predicting no change", "least_change_taken_as_resolved": "26%"}, "mean bond length": {"bar": "missed, with an error in a change of 2.7% among films, against a bar of 2% and 22% for predicting no change", "least_change_taken_as_resolved": "4%"}, "mean coordination number": {"bar": "missed, with an error in a change of 13% (15% among films), against a bar of 10% and 69% for predicting no change", "least_change_taken_as_resolved": "17%"}}}, "density_g_per_cm3": {"mean": 5.876, "standard_error": 0.094, "cells": 6}, "youngs_modulus_gpa": {"mean": 132.187, "standard_error": 7.026, "cells": 6}, "refractive_index": {"mean": 1.829, "standard_error": 0.017, "cells": 4}, "static_dielectric_constant": {"mean": 11.747, "standard_error": 0.775, "cells": 4}, "tauc_gap_ev": {"mean": 5.826, "standard_error": 0.051, "cells": 4}, "mean_coordination": {"mean": 5.264, "standard_error": 0.054, "cells": 6}, "mean_bond_length_angstrom": {"mean": 1.93, "standard_error": 0.006, "cells": 6}, "formation_energy_ev_per_atom": {"mean": -3.344, "standard_error": 0.006, "cells": 6}, "reuss_lower_bound_on_youngs_modulus_gpa": 111.134, "neighbours": {"Al": {"O": {"number": 4.75, "median_distance_angstrom": 1.82}}, "Hf": {"O": {"number": 6.402, "median_distance_angstrom": 2.114}}, "O": {"Al": {"number": 0.881, "median_distance_angstrom": 1.82}, "Hf": {"number": 1.436, "median_distance_angstrom": 2.114}, "Si": {"number": 0.559, "median_distance_angstrom": 1.633}}, "Si": {"O": {"number": 4.094, "median_distance_angstrom": 1.633}}}, "spectrum": {"note": "Near and below the gap it includes the defect states that so fast a quench leaves.", "photon_energy_ev": [4.8, 5.3, 5.8, 6.3, 6.8, 7.3, 7.8, 8.3, 8.8], "epsilon_2": [0.0, 0.0, 0.016, 0.19, 0.682, 1.46, 2.349, 2.972, 3.121]}, "notes_on_the_results": {"remarks": ["HSE06's highest filled and lowest empty levels at Γ, which may be a defect's, lie 5.57, 5.92, 5.40, 5.70 eV apart in the cells. It puts the six levels on each side of the gap 1.17 eV further apart, on average, than r²SCAN does.", "Tauc's line is fitted to the cells' mean r²SCAN spectrum of independent electrons, raised by that much, where α is 30,000 to 200,000 cm⁻¹. α first reaches 10,000 cm⁻¹ at 6.10 eV and 100,000 cm⁻¹ at 6.80 eV.", "The cells' own indices are 1.830, 1.814, 1.877, 1.796, and those cells' mean density is 5.851 g/cm³."]}, "run_times": ["melt and quench on the learned potential PET-MAD-S 1.6 (with VASP's single points, to correct its pressure), 6 runs (99 to 102 atoms): 3,502 to 6,251 s each on 4 vCPUs (AMD EPYC, Intel Xeon).", "r²SCAN+rVV10 relaxation in VASP, 6 runs (99 to 102 atoms): 210 to 497 s each on 16 vCPUs (AMD EPYC, Intel Xeon).", "r²SCAN response to a field in VASP, 4 runs (99 to 102 atoms): 701 to 1,270 s each on 16 vCPUs (AMD EPYC, Intel Xeon).", "r²SCAN+rVV10 force constants in VASP, 4 runs (99 to 102 atoms): 442 to 720 s each on 16 vCPUs (AMD EPYC, Intel Xeon).", "r²SCAN+rVV10 elastic constants in VASP, 6 runs (99 to 102 atoms): 431 to 1,084 s each on 16 vCPUs (AMD EPYC, Intel Xeon).", "HSE06 levels in VASP, 4 runs (99 to 102 atoms): 83 to 154 s each on 16 vCPUs (AMD EPYC, Intel Xeon).", "r²SCAN optical spectrum in VASP, 4 runs (99 to 102 atoms): 572 to 637 s each on 16 vCPUs (AMD EPYC).", "r²SCAN response to a field in VASP (again, by damped steps, as the Born charges had missed their sum rule) (99 atoms): 1,523 s on 16 vCPUs (AMD EPYC)."]}